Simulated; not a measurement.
{"formula": "PtZnIn4", "space_group": "P4/mmm", "property": "relaxed structure and formation energy", "method": {"name": "r²SCAN", "program": "dft", "known_error": "On alloys and other crystals with few anions or none in our tests, it missed measured formation enthalpies by 0.05 eV per atom and volumes by 1.5% on average. Its competing phases and elements may have used any of our builds. Put on one zero, their energies agreed within 0.13 meV per atom in nine of ten, but about one magnetic run in fifty ended in another state."}, "notes": ["A learned potential took the relaxation's first steps, and DFT finished it. No distortion of lower symmetry was looked for, except any that an order of spins or orbitals brings, so the crystal may be unstable against one.", "The values with spin–orbit coupling rest on a further run, with no atom moved. All the others leave it out.", "The hull is built from a list of measured and predicted phases of these elements, in the same method. Most of those were relaxed by a learned potential and then loosely by DFT, which in a few left the potential's cell as it was.", "In our tests the cohesive energies of 22 transition metals missed by 0.4 eV per atom on average, and a compound carries its elements' errors in proportion.", "The states at the Fermi level are averaged over about 0.1 eV.", "The formation energy is relative to fcc Pt, hcp Zn and tetragonal In.", "Our list of phases has no other structure of this formula, so none was compared."], "values": {"formation_energy_eV_per_atom": -0.32, "energy_above_hull_meV_per_atom": 0, "cohesive_energy_eV_per_atom": 3.11, "band_gap_eV": 0.0, "states_at_fermi_level_per_eV_per_atom": 0.34, "unenhanced_sommerfeld_coefficient_mJ_per_K2_per_mol_of_atoms": 0.8, "density_g_per_cm3": 8.92, "volume_Å3_per_atom": 22.34, "magnetic_order": "none", "formation_energy_with_spin_orbit_eV_per_atom": -0.313, "band_gap_with_spin_orbit_eV": 0.0, "states_at_fermi_level_with_spin_orbit_per_eV_per_atom": 0.34, "dimensions_of_bonding": 3, "is_polar": false, "nearest_neighbours_Å": {"Pt–In": 2.78, "Zn–In": 2.81}, "neighbours": {"Pt": "8 In at 2.78 Å [cube]", "Zn": "8 In at 2.81 Å [cube]", "In": "2 Pt at 2.78 Å, 2 Zn at 2.81 Å and 6 In (1 at 3.15, 4 at 3.23 and 1 at 3.26 Å)"}, "lowest_mixture_of_other_formulas": [{"formula": "PtIn4", "space_group": "R-3m", "share_of_atoms": 0.722, "formation_energy_eV_per_atom": -0.373, "structure_is_from": "our own calculations"}, {"formula": "Pt2Zn11", "space_group": "I-43m", "share_of_atoms": 0.144, "formation_energy_eV_per_atom": -0.306, "structure_is_by_analogy": true}, {"formula": "ZnIn2", "space_group": "Fm-3m", "share_of_atoms": 0.133, "formation_energy_eV_per_atom": -0.011, "structure_is_from": "Alexandria"}], "energy_above_that_mixture_meV_per_atom": -5}, "structure": {"cell": {"a": 4.573, "c": 6.411}, "sites": [["Pt", "1a", 0, 0, 0], ["Zn", "1d", 0.5, 0.5, 0.5], ["In", "4i", 0, 0.5, 0.2456]], "relaxed_in": "r²SCAN", "before_relaxation": {"source": "a guess, made by putting other elements into another crystal's structure, and relaxing or resizing it with learned potentials", "space_group": "P4/mmm", "cell": {"a": 4.563, "c": 6.478}, "sites": [["Pt", "1a", 0, 0, 0], ["Zn", "1d", 0.5, 0.5, 0.5], ["In", "4i", 0, 0.5, 0.2436]]}}, "notes_on_the_results": {"notes": ["The relaxed crystal is itself among the listed phases, one built by analogy with a form of PtAuIn₄.", "No lower state came from starting with parallel spins."]}, "run_times": {"relaxation_and_ground_state": ["The learned potential PET-MAD, first guess at the structure, which DFT may not use (6 atoms): 9 s on 4 vCPUs (AMD EPYC).", "r²SCAN single point, 5 runs (6 atoms): from 6 s (256 k-points, spin-polarised, light settings) to 16 s (640 k-points) on 4 vCPUs (AMD EPYC), summing to 49 s.", "r²SCAN relaxation (6 atoms, 256 k-points, 5 steps): 11 s on 4 vCPUs (AMD EPYC).", "r²SCAN relaxation (6 atoms, 640 k-points, 5 steps): 7 s on 16 vCPUs (AMD EPYC).", "r²SCAN single point with band energies (6 atoms, 360 k-points, bands at 157 k-points): 13 s on 4 vCPUs (AMD EPYC).", "r²SCAN single point with density of states (6 atoms, 245 k-points, 1,960-point k-mesh for the density of states): 14 s on 4 vCPUs (AMD EPYC).", "r²SCAN+SOC single point with density of states (6 atoms, 245 k-points, 1,960-point k-mesh for the density of states): 18 s on 16 vCPUs (AMD EPYC).", "Together these used 13 vCPU-minutes."]}}